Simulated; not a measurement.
{"material": "amorphous SiO₂/largely crystalline HfO₂ with an oxide layer of 75% P and 25% Ge", "family": "dipole layers between amorphous silica and largely crystalline hafnia", "design": {"dopant": "P", "codopant": "Ge", "share": 25}, "added_cations_1e14_per_cm2": {"Ge": 1.81, "P": 5.44}, "method": "Learned potentials made this structure. NEP89 quenched the two films, and PET-MAD relaxed them, and then, with every mass set to 25 u, melted the middle of the stack at 5000 K, held it at 3200 K for 4.5 ps, cooled it to 1400 K in 9 ps and then to 100 K, and relaxed it. r²SCAN at 500 eV (PAW, Γ point, dipole correction) then relaxed it for up to 12 steps, towards 0.12 eV/Å. Atoms tagged 0 stayed where the potentials put them, and those tagged 2 moved as one body. The undoped stacks' and crystalline oxides' values were calculated beforehand in the DFT code, with the same PAW files. A threshold shift is the vacuum step of a blank, which is the same stack with a layer of HfO₂, less this stack's. In trials with P alone, no chain of bonds joined the silica to the hafnia in 3 of 16 cells. The shift of such a cell is that of two separate faces with the oxide between them, and not of a bonded gate stack.", "check_against_measurements": "This method missed its check: for six elements, differences between mean shifts were 0.32 V off, where 0.25 was allowed and predicting no change gives 0.44. That supports a large change's direction, and not its size. The other quantities are unchecked. No measured shift was compared for Ge. No measured shift was compared for P.", "limits": "There is no silicon channel, gate metal or fixed charge, and the layer was put at the interface by hand. The potentials have no explicit long-range electrostatics. PET-MAD's energies favour large dipoles more than r²SCAN's do, so it probably exaggerates differences between layers. The slab's free faces can set its gap. The melt's height is fixed by an assumed volume for each oxide, which the added thickness mostly repeats.", "note": "This is one small glass. Its step scatters from glass to glass by 0.6 to 1.2 V, depending on the layer, so only the mean of many is a prediction. A state's shares are as the DFT code divides it among the atoms, and another division would give other shares.", "zero_of_the_shifts": "The blank only adds HfO₂ to HfO₂, which should shift nothing, yet its vacuum step lies 0.26 ± 0.05 V from that of the stack with no layer, for an unknown cause. So the zero of these shifts is unsure by about that much, and those from the blank were mostly more negative than the measured ones. This layer's mean shift is negative from the blank and positive from the stack with no layer, so the calculation doesn't show which way it moves a threshold.", "threshold_shift_of_all_cells_V": {"mean": -0.185, "standard_error": 0.107, "cells": 119, "mean_from_the_stack_with_no_layer": 0.08}, "r2SCAN": {"vacuum_step_hafnia_less_silica_eV": -1.621, "slab_gap_eV": 3.668, "highest_filled_state_shares": {"O": 0.94, "Si": 0.0, "Hf": 0.0, "P": 0.05, "Ge": 0.0}, "lowest_empty_state_shares": {"O": 0.41, "Si": 0.0, "Hf": 0.57, "P": 0.0, "Ge": 0.01}, "threshold_shift_V": 0.847, "largest_force_left_eV_per_angstrom": 0.133, "dopants": {"Ge": {"effective_coordination_number": 4.35, "oxygen_bond_angstrom": 1.796, "share_of_its_oxygens_on_Si": 0.0, "share_of_its_oxygens_on_Hf": 0.78}, "P": {"effective_coordination_number": 3.93, "oxygen_bond_angstrom": 1.539, "share_of_its_oxygens_on_Si": 0.17, "share_of_its_oxygens_on_Hf": 0.71}}, "Si_O_Si_bridges": 45, "oxygens_on_one_Si": 6, "O_O_bonds": 0}, "structure_from_the_learned_potentials": {"cell_angstrom": [10.5, 10.5, 30.0], "elements": "O O O O O O Si O O O O Si O Si O O O O O O Si Si O O O Si O O Si Si O O Si O O O Si Si O O O Si O Si O Si O O O O O Si Si Si O O Si Si O Si O Si O Si O O O Si O O O Si O O O Hf O O O Hf Hf Hf O O O Hf Hf O O O O O O O O O O O Hf O O Hf O Hf O Hf O O Hf Hf O O Hf O O Hf Hf Hf O O O O O Hf Hf Hf O O O O O O Hf O O O Hf Hf O O Hf Hf O O P Ge O O O O O O O O P P P O Ge O P P O O O O O O O O O", "tags": "100011010110110101000100011010111101001101001011100110001101101100100010121122221211212212122221111112212112212121122112222121111212211211122212111111111111111111111111111", "positions_angstrom": [[0.756, 6.78, 10.621], [0.661, 9.747, 8.176], [6.392, 0.08, 5.911], [7.056, 6.276, 7.801], [8.93, 0.608, 11.786], [5.989, 0.756, 14.825], [3.548, 4.322, 8.423], [0.164, 2.407, 11.686], [1.014, 5.761, 5.553], [2.805, 8.26, 11.779], [5.28, 7.199, 12.165], [2.032, 4.522, 5.852], [4.766, 7.973, 19.025], [6.399, 9.329, 9.926], [0.21, 8.219, 6.058], [8.646, 1.99, 9.452], [8.786, 9.761, 6.901], [3.557, 5.276, 9.718], [6.623, 9.384, 8.325], [3.448, 2.837, 9.07], [7.683, 5.137, 8.732], [5.55, 9.675, 14.662], [4.848, 4.446, 7.453], [6.923, 8.059, 5.975], [3.56, 4.6, 5.2], [10.448, 5.863, 9.511], [4.89, 4.081, 11.661], [0.083, 6.417, 7.964], [1.412, 0.175, 9.387], [8.781, 2.547, 7.925], [7.172, 8.004, 10.548], [7.113, 6.169, 15.078], [4.382, 8.549, 11.939], [4.771, 9.466, 13.257], [0.452, 0.403, 5.798], [2.419, 3.369, 11.265], [10.4, 6.648, 6.354], [6.131, 1.59, 6.478], [0.476, 4.326, 9.738], [6.953, 8.756, 14.804], [1.228, 3.154, 5.403], [1.744, 7.009, 11.946], [7.602, 1.926, 7.037], [0.953, 1.858, 6.364], [0.877, 10.369, 10.948], [5.069, 4.354, 5.847], [8.826, 5.799, 9.725], [4.894, 9.195, 10.539], [7.175, 2.692, 11.521], [2.431, 1.623, 6.973], [10.278, 2.245, 7.418], [1.054, 3.008, 10.486], [7.918, 1.427, 10.805], [3.51, 1.493, 8.166], [5.62, 2.829, 5.526], [5.017, 1.381, 7.632], [6.847, 6.995, 11.793], [6.428, 4.083, 11.173], [8.871, 6.285, 5.868], [3.428, 4.619, 11.23], [1.135, 1.788, 9.409], [7.275, 6.494, 6.209], [6.561, 4.33, 9.565], [0.017, 0.831, 12.036], [2.263, 4.556, 7.464], [8.531, 4.134, 7.793], [6.85, 0.289, 10.436], [10.399, 9.663, 6.73], [6.222, 5.468, 5.454], [3.064, 0.186, 8.975], [0.405, 0.586, 13.628], [7.186, 9.444, 6.79], [6.724, 7.448, 17.339], [4.007, 10.247, 24.788], [5.706, 10.422, 19.828], [5.776, 9.086, 17.656], [9.244, 2.601, 22.786], [7.503, 7.807, 24.742], [7.509, 10.25, 24.79], [5.754, 3.848, 24.37], [5.973, 4.302, 20.829], [7.506, 1.19, 23.265], [9.176, 7.505, 15.026], [8.15, 0.838, 21.002], [4.005, 2.554, 24.737], [2.005, 0.368, 20.128], [4.01, 6.434, 23.264], [9.256, 0.07, 22.976], [0.323, 6.598, 21.222], [4.004, 4.998, 24.796], [3.244, 9.33, 20.695], [2.25, 2.594, 22.785], [0.51, 4.994, 24.8], [9.251, 7.848, 22.785], [5.758, 0.071, 22.973], [9.64, 2.131, 18.506], [0.614, 9.384, 20.703], [2.681, 4.036, 16.92], [2.13, 3.875, 20.803], [7.278, 8.588, 20.564], [2.27, 2.638, 19.324], [5.759, 9.1, 24.362], [5.752, 2.598, 22.782], [9.027, 5.571, 20.061], [7.504, 4.999, 24.8], [9.36, 2.411, 20.437], [7.875, 3.692, 20.506], [0.5, 2.552, 24.741], [9.253, 3.849, 24.375], [5.308, 8.657, 20.889], [5.758, 5.319, 22.98], [0.002, 4.155, 20.494], [7.506, 6.438, 23.27], [4.149, 6.891, 21.098], [3.797, 0.782, 18.698], [2.26, 9.096, 24.363], [0.51, 6.432, 23.268], [8.98, 9.548, 20.578], [4.806, 5.088, 16.088], [2.266, 7.843, 22.778], [7.499, 2.556, 24.743], [4.013, 7.805, 24.736], [9.258, 5.322, 22.988], [1.888, 7.706, 20.691], [4.006, 1.185, 23.263], [0.647, 7.025, 15.276], [1.598, 7.904, 18.706], [9.143, 9.972, 18.649], [0.608, 1.453, 21.149], [0.515, 7.802, 24.735], [3.902, 1.232, 21.079], [2.258, 5.316, 22.978], [9.257, 9.101, 24.368], [4.046, 4.135, 21.245], [1.312, 0.491, 18.167], [0.508, 10.243, 24.793], [6.68, 5.5, 17.053], [2.681, 2.058, 17.329], [8.162, 5.192, 18.292], [2.254, 0.068, 22.974], [0.505, 1.184, 23.267], [2.256, 3.848, 24.37], [10.191, 2.832, 14.656], [5.759, 7.847, 22.778], [4.825, 1.186, 19.81], [4.031, 6.262, 19.239], [4.443, 1.827, 16.436], [2.429, 5.683, 19.848], [9.676, 7.37, 18.94], [7.12, 5.41, 11.781], [2.741, 5.738, 12.146], [7.852, 7.462, 12.985], [2.464, 5.999, 15.353], [0.92, 7.235, 13.308], [7.756, 7.429, 14.534], [3.343, 5.341, 16.435], [0.345, 7.472, 17.94], [6.455, 0.492, 17.23], [10.063, 0.632, 17.743], [4.742, 9.2, 15.983], [0.266, 1.523, 14.962], [5.962, 1.584, 16.227], [3.395, 6.405, 17.562], [1.666, 1.537, 15.643], [0.432, 6.136, 17.159], [7.366, 5.99, 21.165], [0.365, 8.464, 16.717], [5.467, 5.244, 19.024], [5.588, 2.466, 19.664], [9.892, 0.628, 15.972], [6.728, 2.858, 16.253]]}, "structure_after_r2SCAN": {"cell_angstrom": [10.5, 10.5, 30.0], "elements": "O O O O O O Si O O O O Si O Si O O O O O O Si Si O O O Si O O Si Si O O Si O O O Si Si O O O Si O Si O Si O O O O O Si Si Si O O Si Si O Si O Si O Si O O O Si O O O Si O O O Hf O O O Hf Hf Hf O O O Hf Hf O O O O O O O O O O O Hf O O Hf O Hf O Hf O O Hf Hf O O Hf O O Hf Hf Hf O O O O O Hf Hf Hf O O O O O O Hf O O O Hf Hf O O Hf Hf O O P Ge O O O O O O O O P P P O Ge O P P O O O O O O O O O", "tags": "100011010110110101000100011010111101001101001011100110001101101100100010121122221211212212122221111112212112212121122112222121111212211211122212111111111111111111111111111", "positions_angstrom": [[0.765, 6.804, 10.512], [0.661, 9.747, 8.176], [6.392, 0.08, 5.911], [7.056, 6.276, 7.801], [8.864, 0.553, 11.664], [5.868, 0.748, 14.761], [3.548, 4.322, 8.423], [0.138, 2.342, 11.626], [1.014, 5.761, 5.553], [2.761, 8.302, 11.733], [5.152, 7.105, 11.97], [2.032, 4.522, 5.852], [4.458, 7.971, 18.622], [6.346, 9.348, 9.904], [0.21, 8.219, 6.058], [8.623, 1.998, 9.441], [8.786, 9.761, 6.901], [3.544, 5.285, 9.708], [6.623, 9.384, 8.325], [3.448, 2.837, 9.07], [7.683, 5.137, 8.732], [5.524, 9.626, 14.687], [4.848, 4.446, 7.453], [6.923, 8.059, 5.975], [3.56, 4.6, 5.2], [10.433, 5.844, 9.484], [4.857, 4.096, 11.651], [0.083, 6.417, 7.964], [1.418, 0.168, 9.354], [8.781, 2.547, 7.925], [7.105, 7.992, 10.456], [6.627, 6.151, 14.772], [4.346, 8.524, 11.896], [4.804, 9.325, 13.26], [0.452, 0.403, 5.798], [2.386, 3.386, 11.264], [10.4, 6.648, 6.354], [6.131, 1.59, 6.478], [0.45, 4.308, 9.725], [6.99, 8.749, 14.87], [1.228, 3.154, 5.403], [1.705, 7.055, 11.837], [7.602, 1.926, 7.037], [0.953, 1.858, 6.364], [0.844, 10.313, 10.87], [5.069, 4.354, 5.847], [8.818, 5.796, 9.726], [4.847, 9.223, 10.522], [7.14, 2.692, 11.509], [2.431, 1.623, 6.973], [10.278, 2.245, 7.418], [1.043, 2.993, 10.467], [7.848, 1.431, 10.759], [3.51, 1.493, 8.166], [5.62, 2.829, 5.526], [5.017, 1.381, 7.632], [6.74, 6.98, 11.677], [6.397, 4.085, 11.164], [8.871, 6.285, 5.868], [3.394, 4.643, 11.224], [1.15, 1.78, 9.386], [7.275, 6.494, 6.209], [6.548, 4.335, 9.556], [-0.056, 0.76, 11.902], [2.263, 4.556, 7.464], [8.531, 4.134, 7.793], [6.748, 0.329, 10.389], [10.399, 9.663, 6.73], [6.222, 5.468, 5.454], [3.064, 0.186, 8.975], [0.264, 0.44, 13.479], [7.186, 9.444, 6.79], [6.557, 7.183, 17.147], [3.472, 10.203, 24.386], [5.212, 10.475, 19.655], [6.024, 8.95, 17.641], [8.708, 2.556, 22.385], [6.968, 7.763, 24.341], [6.974, 10.205, 24.389], [5.219, 3.804, 23.969], [5.444, 4.302, 20.448], [6.971, 1.145, 22.864], [8.907, 7.002, 14.833], [7.655, 0.734, 20.577], [3.469, 2.51, 24.336], [1.489, 0.328, 19.793], [3.474, 6.39, 22.863], [8.721, 0.026, 22.575], [-0.126, 6.507, 20.831], [3.468, 4.953, 24.394], [2.772, 9.28, 20.347], [1.714, 2.55, 22.384], [-0.026, 4.95, 24.399], [8.716, 7.804, 22.383], [5.223, 0.027, 22.572], [9.063, 1.981, 18.151], [0.106, 9.294, 20.302], [2.39, 3.987, 16.736], [1.639, 3.93, 20.375], [6.756, 8.588, 19.853], [1.752, 2.582, 18.997], [5.224, 9.055, 23.961], [5.217, 2.553, 22.381], [8.556, 5.524, 19.708], [6.969, 4.955, 24.398], [8.813, 2.372, 20.06], [7.324, 3.628, 20.277], [-0.036, 2.508, 24.339], [8.718, 3.805, 23.973], [4.764, 8.645, 20.504], [5.223, 5.274, 22.579], [-0.506, 4.08, 20.1], [6.971, 6.393, 22.869], [3.634, 6.865, 20.668], [3.287, 0.712, 18.412], [1.725, 9.052, 23.962], [-0.025, 6.387, 22.866], [8.497, 9.478, 20.21], [4.459, 4.94, 15.723], [1.73, 7.799, 22.377], [6.964, 2.512, 24.342], [3.478, 7.761, 24.334], [8.722, 5.278, 22.587], [1.431, 7.628, 20.296], [3.471, 1.141, 22.861], [0.392, 6.883, 14.983], [1.224, 7.917, 18.335], [8.544, 9.794, 18.206], [0.013, 1.343, 20.764], [-0.021, 7.758, 24.333], [3.338, 1.246, 20.742], [1.722, 5.272, 22.576], [8.722, 9.056, 23.967], [3.521, 4.134, 20.915], [0.784, 0.399, 17.878], [-0.028, 10.199, 24.392], [6.326, 5.24, 16.721], [2.323, 2.015, 17.053], [7.807, 4.952, 17.993], [1.719, 0.024, 22.573], [-0.03, 1.14, 22.866], [1.72, 3.804, 23.969], [9.702, 2.638, 14.299], [5.224, 7.802, 22.377], [4.293, 1.18, 19.503], [3.624, 6.312, 18.75], [4.148, 1.792, 16.233], [2.008, 5.664, 19.345], [9.306, 7.254, 18.548], [7.105, 5.416, 11.758], [2.668, 5.773, 12.103], [7.609, 7.607, 12.89], [2.111, 5.715, 14.939], [0.761, 7.338, 13.109], [7.497, 7.328, 14.409], [3.017, 5.224, 16.074], [0.001, 7.371, 17.587], [6.228, 0.594, 17.18], [9.557, 0.502, 17.411], [4.796, 9.149, 16.025], [-0.121, 1.412, 14.704], [5.69, 1.59, 16.136], [3.057, 6.429, 17.063], [1.225, 1.591, 15.452], [0.214, 6.017, 16.893], [6.847, 6.018, 20.758], [-0.02, 8.341, 16.349], [5.002, 5.189, 18.62], [5.005, 2.479, 19.293], [9.502, 0.472, 15.649], [6.363, 2.943, 16.149]]}, "run_times": ["melt and quench of 2 cells with the learned potential PET-MAD, 64 runs (171 atoms): 2,592 to 8,457 s each on 4 vCPUs (AMD EPYC, Intel Xeon).", "r²SCAN relaxation, 127 runs (171 atoms): 116 to 1,870 s each on 16 vCPUs (AMD EPYC, Intel Xeon).", "HSE06 single point, 4 runs (171 atoms): 499 to 594 s each on 16 vCPUs (AMD EPYC)."]}